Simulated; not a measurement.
{"series": "Core levels after a step on amorphous Ta₂O₅ with 4.7 OH per nm²: Ta(NtBu)(NEt₂)₃ loses one NEt₂ after another, the first as it arrives from the gas", "what_changes": "the number of ligands already lost", "about": "These values are gathered from the members' own records, and the series may have further members that aren't given here. A pair of members is compared in the methods that have both. The methods disagree on it if two put it in opposite orders, each by more than any stated margin, and it's otherwise too close to tell if one is within that margin. Signs are counted likewise. A percentage is null where the mean size is within the margin. Agreement between methods doesn't show that they're right.", "quantities": [{"quantity": "Ta 4f7/2 binding energy from the clean face's vacuum level, in eV", "methods_and_checks": ["Plane-wave PAW DFT in VASP 6.6.1, as the difference of total energies with and without a core hole, corrected on a surface for the hole's periodic images. Each functional takes the same structure, which r²SCAN+rVV10 in our DFT code relaxed, mostly from a learned potential's proposal. Each element's binding energies are tied to one measured line, so the functionals' agreement on their size shows little, and it's their changes between members that test them. The runs have a frozen core, and on our test molecules r²SCAN's 2p shifts of Al, Si, P and S were on average 6 to 7% larger than all-electron PySCF's, by up to 0.6 eV, and some metals' were off by as large a share or more. A small shift whose initial- and final-state parts nearly cancel can be off by a larger one. A member with unlike atoms of an element gives the sort that its note names. Unless the quantity names an element, that atom can be of another element from one member to the next, as the one that binds comes first. Outside metals each face has its own zero, its vacuum level, so a change of binding energy between faces includes that of their potentials, and spectra wouldn't show it as it stands. Members can differ in their site and coverage, and their own records have the known errors."], "members": [{"member": "0", "note": "4f7/2 of Ta in C12H29N3Ta, bonded to 3 N, and to 2 O of the surface; its sort is unchecked against measurements", "r²SCAN": 28.35, "HSE06": 28.24, "PBEsol": 27.91}, {"member": "1", "note": "4f7/2 of Ta in C8H19N2Ta, bonded to 2 N, and to 2 O of the surface; its own record has a doubt; its sort is unchecked against measurements", "r²SCAN": 28.97, "HSE06": 28.88, "PBEsol": 28.56}], "agreement": {"margin": 0.1, "all methods": {"on_each_member's_sign": {"agree": 2, "disagree": 0}, "on_each_pair's_order": {"agree": 1, "disagree": 0}}, "HSE06 against r²SCAN": {"on_each_member's_sign": {"agree": 2, "disagree": 0}, "on_each_pair's_order": {"agree": 1, "disagree": 0}, "mean_difference": -0.1, "mean_absolute_difference_as_percent_of_the_mean_size": 0.3, "mean_absolute_difference_in_changes_between_members_as_percent_of_their_mean_size": 3.2}, "PBEsol against r²SCAN": {"on_each_member's_sign": {"agree": 2, "disagree": 0}, "on_each_pair's_order": {"agree": 1, "disagree": 0}, "mean_difference": -0.425, "mean_absolute_difference_as_percent_of_the_mean_size": 1.5, "mean_absolute_difference_in_changes_between_members_as_percent_of_their_mean_size": 4.8}}}, {"quantity": "N 1s binding energy from the clean face's vacuum level, in eV", "methods_and_checks": ["Plane-wave PAW DFT in VASP 6.6.1, as the difference of total energies with and without a core hole, corrected on a surface for the hole's periodic images. Each functional takes the same structure, which r²SCAN+rVV10 in our DFT code relaxed, mostly from a learned potential's proposal. Each element's binding energies are tied to one measured line, so the functionals' agreement on their size shows little, and it's their changes between members that test them. The runs have a frozen core, and on our test molecules r²SCAN's 2p shifts of Al, Si, P and S were on average 6 to 7% larger than all-electron PySCF's, by up to 0.6 eV, and some metals' were off by as large a share or more. A small shift whose initial- and final-state parts nearly cancel can be off by a larger one. A member with unlike atoms of an element gives the sort that its note names. Unless the quantity names an element, that atom can be of another element from one member to the next, as the one that binds comes first. Outside metals each face has its own zero, its vacuum level, so a change of binding energy between faces includes that of their potentials, and spectra wouldn't show it as it stands. Members can differ in their site and coverage, and their own records have the known errors."], "members": [{"member": "0", "note": "1s of N in C12H29N3Ta, bonded to C and Ta; its sort is unchecked against measurements", "r²SCAN": 400.43, "HSE06": 400.5, "PBEsol": 400.66}, {"member": "1", "note": "1s of N in C8H19N2Ta, bonded to 2 C and Ta; its own record has a doubt; its sort is unchecked against measurements", "r²SCAN": 402.41, "HSE06": 402.47, "PBEsol": 402.59}], "agreement": {"margin": 0.1, "all methods": {"on_each_member's_sign": {"agree": 2, "disagree": 0}, "on_each_pair's_order": {"agree": 1, "disagree": 0}}, "HSE06 against r²SCAN": {"on_each_member's_sign": {"agree": 2, "disagree": 0}, "on_each_pair's_order": {"agree": 1, "disagree": 0}, "mean_difference": 0.065, "mean_absolute_difference_as_percent_of_the_mean_size": 0.0, "mean_absolute_difference_in_changes_between_members_as_percent_of_their_mean_size": 0.5}, "PBEsol against r²SCAN": {"on_each_member's_sign": {"agree": 2, "disagree": 0}, "on_each_pair's_order": {"agree": 1, "disagree": 0}, "mean_difference": 0.205, "mean_absolute_difference_as_percent_of_the_mean_size": 0.1, "mean_absolute_difference_in_changes_between_members_as_percent_of_their_mean_size": 2.5}}}, {"quantity": "C 1s binding energy from the clean face's vacuum level, in eV", "methods_and_checks": ["Plane-wave PAW DFT in VASP 6.6.1, as the difference of total energies with and without a core hole, corrected on a surface for the hole's periodic images. Each functional takes the same structure, which r²SCAN+rVV10 in our DFT code relaxed, mostly from a learned potential's proposal. Each element's binding energies are tied to one measured line, so the functionals' agreement on their size shows little, and it's their changes between members that test them. The runs have a frozen core, and on our test molecules r²SCAN's 2p shifts of Al, Si, P and S were on average 6 to 7% larger than all-electron PySCF's, by up to 0.6 eV, and some metals' were off by as large a share or more. A small shift whose initial- and final-state parts nearly cancel can be off by a larger one. A member with unlike atoms of an element gives the sort that its note names. Unless the quantity names an element, that atom can be of another element from one member to the next, as the one that binds comes first. Outside metals each face has its own zero, its vacuum level, so a change of binding energy between faces includes that of their potentials, and spectra wouldn't show it as it stands. Members can differ in their site and coverage, and their own records have the known errors."], "members": [{"member": "0", "note": "1s of C in C12H29N3Ta, bonded to N and 3 C; its sort is unchecked against measurements", "r²SCAN": 289.85, "HSE06": 289.94, "PBEsol": 289.95}, {"member": "1", "note": "1s of C in C8H19N2Ta, bonded to 2 H, N and C; the mean of 1 at 290.01 and 1 at 290.04 in r²SCAN; its own record has a doubt; its sort is unchecked against measurements", "r²SCAN": 290.03, "HSE06": 290.07, "PBEsol": 290.02}], "agreement": {"margin": 0.1, "all methods": {"on_each_member's_sign": {"agree": 2, "disagree": 0}, "on_each_pair's_order": {"agree": 0, "disagree": 0, "too_close_to_tell": 1}}, "HSE06 against r²SCAN": {"on_each_member's_sign": {"agree": 2, "disagree": 0}, "on_each_pair's_order": {"agree": 1, "disagree": 0}, "mean_difference": 0.065, "mean_absolute_difference_as_percent_of_the_mean_size": 0.0, "mean_absolute_difference_in_changes_between_members_as_percent_of_their_mean_size": 27.8}, "PBEsol against r²SCAN": {"on_each_member's_sign": {"agree": 2, "disagree": 0}, "on_each_pair's_order": {"agree": 0, "disagree": 0, "too_close_to_tell": 1}, "mean_difference": 0.045, "mean_absolute_difference_as_percent_of_the_mean_size": 0.0, "mean_absolute_difference_in_changes_between_members_as_percent_of_their_mean_size": 61.1}}}, {"quantity": "shift from the substrate's own line, of a surface atom that the species has changed, in eV", "methods_and_checks": ["Plane-wave PAW DFT in VASP 6.6.1, as the difference of total energies with and without a core hole, corrected on a surface for the hole's periodic images. Each functional takes the same structure, which r²SCAN+rVV10 in our DFT code relaxed, mostly from a learned potential's proposal. Each element's binding energies are tied to one measured line, so the functionals' agreement on their size shows little, and it's their changes between members that test them. The runs have a frozen core, and on our test molecules r²SCAN's 2p shifts of Al, Si, P and S were on average 6 to 7% larger than all-electron PySCF's, by up to 0.6 eV, and some metals' were off by as large a share or more. A small shift whose initial- and final-state parts nearly cancel can be off by a larger one. A member with unlike atoms of an element gives the sort that its note names. Unless the quantity names an element, that atom can be of another element from one member to the next, as the one that binds comes first. Outside metals each face has its own zero, its vacuum level, so a change of binding energy between faces includes that of their potentials, and spectra wouldn't show it as it stands. Members can differ in their site and coverage, and their own records have the known errors."], "members": [{"member": "0", "note": "1s of surface O bonded to Ta, and to Ta of the species; its sort is unchecked against measurements", "r²SCAN": -0.96, "HSE06": -1.04, "PBEsol": -0.95}, {"member": "1", "note": "1s of surface O bonded to Ta, and to Ta of the species; the mean of 1 at -0.79 and 1 at 0.16 in r²SCAN; its own record has a doubt; its sort is unchecked against measurements", "r²SCAN": -0.32, "HSE06": -0.37, "PBEsol": -0.33}], "agreement": {"margin": 0.1, "all methods": {"on_each_member's_sign": {"agree": 2, "disagree": 0}, "on_each_pair's_order": {"agree": 1, "disagree": 0}}, "HSE06 against r²SCAN": {"on_each_member's_sign": {"agree": 2, "disagree": 0}, "on_each_pair's_order": {"agree": 1, "disagree": 0}, "mean_difference": -0.065, "mean_absolute_difference_as_percent_of_the_mean_size": 10.2, "mean_absolute_difference_in_changes_between_members_as_percent_of_their_mean_size": 4.7}, "PBEsol against r²SCAN": {"on_each_member's_sign": {"agree": 2, "disagree": 0}, "on_each_pair's_order": {"agree": 1, "disagree": 0}, "mean_difference": 0.0, "mean_absolute_difference_as_percent_of_the_mean_size": 1.6, "mean_absolute_difference_in_changes_between_members_as_percent_of_their_mean_size": 3.1}}}]}